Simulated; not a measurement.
{"formula": "LaPdZn2Ga", "space_group": "Imm2", "property": "optical response and colour of a metal", "method": {"name": "r²SCAN", "program": "dft", "known_error": "In our tests on 21 metals, its reflectance near 633 nm missed the measured one by 4 percentage points in the median, but by 19 to 28 in copper, TiN and AuAl₂, and in an earlier test by 38 in VN."}, "notes": ["The spectrum is that of independent particles, without local fields or spin–orbit coupling. The free electrons' damping isn't calculated, but taken as 0.1 eV. The transitions between bands are smeared by 0.1 eV, and their lifetimes, which would smooth peaks and dips, are left out.", "A reflectance is a flat surface's at normal incidence, and the colour is that of its mirror reflection in daylight. They and ε are means over polarisations. The film is free-standing and has that mean ε, and the sunlight is AM1.5G. The sphere is far smaller than the wavelength, and a value for a range is a mean over photon energy.", "r²SCAN misplaces the f levels of La, so the transitions from or to them are unreliable.", "The lowest plasmon is taken as the first energy at which ε₁ rises through zero with an ε₂ under 2, or under 5 if that zero is sharp. The strongest peak of energy loss can lie far higher. Over 8 eV ε₁ often grazes zero, so the plasmon can be many eV wide, and another zero could have counted. Its energy hasn't been tested against measurement."], "values": {"unscreened_plasma_energy_of_free_electrons_eV": 4.38, "least_unscreened_plasma_energy_over_polarisations_eV": 4.21, "polarisation_of_plasmon_and_onset": "none, as they are those of the mean ε", "lowest_plasmon_eV": 12.42, "interband_onset_eV": null, "reflectance_percent": {"450 nm": 52, "550 nm": 52, "633 nm": 64, "650 nm": 65}, "permittivity_at_633_nm": {"ε1": -8.6, "ε2": 13}, "interband_ε2": {"0.5 eV": 81, "0.75 eV": 59, "1 eV": 43, "1.25 eV": 34, "1.5 eV": 21, "2 eV": 12, "3 eV": 6.9, "5 eV": 7.5}, "plasmonic_quality_−ε1/ε2_at_633_nm": 0.64, "colour_CIELAB": {"L*": 79, "a*": 4, "b*": 3, "C*": 5}, "sunlight_absorbed_by_an_opaque_piece_percent": 36, "daylight_through_a_10_nm_film_percent": 33, "width_of_hyperbolic_range_eV": 0.0, "absorption_of_a_small_sphere_in_water_um2_per_um3": {"400 to 700 nm": 25, "700 to 1350 nm": 4.7}, "mean_interband_ε2_from_800_to_2500_nm": 46}, "structure": {"cell": {"a": 4.465, "b": 4.517, "c": 9.664}, "sites": [["La", "2a", 0, 0, 0], ["Pd", "2b", 0, 0.5, 0.2576], ["Zn", "2a", 0, 0, 0.6299], ["Zn", "2b", 0, 0.5, 0.7494], ["Ga", "2a", 0, 0, 0.3741]], "relaxed_in": "r²SCAN", "starting_structure": "a calculated one from the Alexandria database"}, "ground_state": {"method": "r²SCAN", "program": "dft", "energy_above_hull_meV_per_atom": 61, "magnetic_order": "none"}, "notes_on_the_results": {"notes": ["The free electrons' plasma energy is 4.38 eV (4.5 along a, 4.4 along b and 4.2 along c). The mean ε₁ first rises through zero at 3.13 eV, but with an ε₂ of 6.8 that is too damped to count as a plasmon. The lowest zero that is sharp, or has little loss, is the plasmon at 12.42 eV.", "Up to 8 eV, the mean ε₂ of the transitions between bands has local peaks of 84 at 0.6 eV and 11 at 4.2 eV. It is already over 1 at 0.3 eV, the lowest energy that is looked at, so no onset is given. A clear window, in which it stays under 1 just above the plasmon, is looked for only where the plasmon lies under 5 eV.", "At 633 nm, depending on the polarisation, it reflects 64% along a, 59% along b and 68% along c, a contrast of 10 points by the unrounded values.", "Between 0.5 and 5 eV, a small sphere of it in water absorbs with its most prominent peak at 3.00 eV, where its cross-section for each volume is 43 μm² per μm³ and ε is −1.6 + 6.2i for the polarisation that absorbs most. By 5 eV that cross-section has risen further, to 71. The sphere's plasmon needs ε₁ near −3.5 and a small ε₂.", "From 3.07 eV to 4.30 eV, ε₁ is negative for one polarisation and positive for another. But to count as hyperbolic it has to be larger in size than ε₂ in both, and no such range is 0.05 eV wide. Within that stretch it comes nearest at 3.13 eV, where ε is −1.2 + 7.4i along a, 0.05 + 5.9i along b and 1.2 + 7.1i along c."]}, "run_times": {"this_property": ["r²SCAN single point with independent-particle optics (5 atoms, 600 k-points, 80 bands, k·p interpolation between the k-points): 1.8 min on 4 vCPUs (Intel Xeon)."]}}